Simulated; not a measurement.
{"material": "amorphous SiO₂/largely crystalline HfO₂ with an oxide layer of 50% La and 50% Sr", "family": "dipole layers between amorphous silica and largely crystalline hafnia", "design": {"dopant": "La", "codopant": "Sr", "share": 50}, "added_cations_1e14_per_cm2": {"La": 3.63, "Sr": 3.63}, "method": "Learned potentials made this structure. NEP89 quenched the two films, and PET-MAD relaxed them, and then, with every mass set to 25 u, melted the middle of the stack at 5000 K, held it at 3200 K for 4.5 ps, cooled it to 1400 K in 9 ps and then to 100 K, and relaxed it. r²SCAN at 500 eV (PAW, Γ point, dipole correction) then relaxed it for up to 12 steps, towards 0.12 eV/Å. Atoms tagged 0 stayed where the potentials put them, and those tagged 2 moved as one body. The undoped stacks' and crystalline oxides' values were calculated beforehand in the DFT code, with the same PAW files. A threshold shift is the vacuum step of a blank, which is the same stack with a layer of HfO₂, less this stack's.", "check_against_measurements": "This method missed its check: for six elements, differences between mean shifts were 0.32 V off, where 0.25 was allowed and predicting no change gives 0.44. That supports a large change's direction, and not its size. The other quantities are unchecked. Measured with Sr alone, in other stacks: the most negative of five caps of unknown dose (Kirsch et al., Applied Physics Letters, 2008), whose shifts were 0.25 to 0.6 V in size (Sivasubramani et al., VLSI Symposium 2007).", "limits": "There is no silicon channel, gate metal or fixed charge, and the layer was put at the interface by hand. The potentials have no explicit long-range electrostatics. PET-MAD's energies favour large dipoles more than r²SCAN's do, so it probably exaggerates differences between layers. The slab's free faces can set its gap. The melt's height is fixed by an assumed volume for each oxide, which the added thickness mostly repeats.", "note": "This is one small glass. Its step scatters from glass to glass by 0.6 to 1.2 V, depending on the layer, so only the mean of many is a prediction. A state's shares are as the DFT code divides it among the atoms, and another division would give other shares.", "zero_of_the_shifts": "The blank only adds HfO₂ to HfO₂, which should shift nothing, yet its vacuum step lies 0.26 ± 0.05 V from that of the stack with no layer, for an unknown cause. So the zero of these shifts is unsure by about that much, and those from the blank were mostly more negative than the measured ones.", "threshold_shift_of_all_cells_V": {"mean": -0.976, "standard_error": 0.083, "cells": 127, "mean_from_the_stack_with_no_layer": -0.716}, "r2SCAN": {"vacuum_step_hafnia_less_silica_eV": -1.868, "slab_gap_eV": 3.705, "highest_filled_state_shares": {"O": 0.92, "Si": 0.03, "Hf": 0.0, "Sr": 0.01, "La": 0.03}, "lowest_empty_state_shares": {"O": 0.2, "Si": 0.0, "Hf": 0.13, "Sr": 0.0, "La": 0.67}, "threshold_shift_V": 0.027, "largest_force_left_eV_per_angstrom": 0.098, "dopants": {"La": {"effective_coordination_number": 5.22, "oxygen_bond_angstrom": 2.44, "share_of_its_oxygens_on_Si": 0.68, "share_of_its_oxygens_on_Hf": 0.55}, "Sr": {"effective_coordination_number": 5.43, "oxygen_bond_angstrom": 2.555, "share_of_its_oxygens_on_Si": 0.72, "share_of_its_oxygens_on_Hf": 0.39}}, "Si_O_Si_bridges": 40, "oxygens_on_one_Si": 17, "O_O_bonds": 0}, "structure_from_the_learned_potentials": {"cell_angstrom": [10.5, 10.5, 29.0], "elements": "O Si O Si O O Si Si O Si O Si O O O O Si O O O O Si Si O O O Si O O O O O Si O O O O Si O O O O Si O O Si Si Si O O O Si O O Si O O O O O O Si Si O O O O O Si Si Si Si O Hf O O Hf O O O Hf Hf O O O Hf O Hf O Hf O O Hf O O O O Hf O O O O O Hf Hf O O Hf Hf O O Hf Hf O Hf O O Hf O O O O O O O O Hf O Hf O Hf O O O O O O Hf O O O Hf Hf Hf O O Sr O Sr O La La Sr Sr O O O O O La La O", "tags": "001110000111110001010111100110010101011101101011111100110110000000000011112222222112121111212222121111112121222222222121111222211122121211112111111111111111111111", "positions_angstrom": [[10.264, 2.8, 5.326], [2.263, 7.018, 6.87], [4.709, 4.997, 12.24], [10.071, 1.543, 16.419], [5.014, 0.168, 10.656], [3.798, 2.827, 8.115], [10.419, 5.594, 7.366], [8.931, 3.667, 5.834], [3.517, 6.931, 5.867], [1.8, 6.493, 15.211], [5.853, 2.28, 9.425], [4.438, 3.205, 9.527], [7.987, 4.113, 11.704], [3.848, 4.759, 9.617], [2.628, 7.058, 8.451], [5.298, 7.05, 7.691], [6.586, 6.3, 8.283], [3.652, 0.444, 15.365], [7.691, 7.498, 8.348], [8.973, 6.382, 10.505], [1.378, 5.684, 6.687], [8.919, 10.347, 10.983], [3.854, 1.535, 14.123], [9.058, 2.675, 9.815], [10.395, 0.504, 10.527], [4.754, 1.205, 6.174], [3.985, 2.627, 6.511], [7.569, 0.106, 10.019], [2.422, 0.688, 10.214], [5.816, 10.239, 8.144], [1.142, 0.468, 5.956], [1.615, 8.158, 15.215], [9.658, 3.0, 8.396], [3.484, 0.644, 12.746], [2.437, 2.69, 5.962], [5.58, 7.72, 17.949], [10.167, 6.987, 8.142], [8.125, 5.739, 11.792], [1.797, 6.031, 10.78], [5.887, 8.999, 15.302], [7.506, 3.908, 5.048], [1.548, 8.945, 10.954], [6.128, 0.613, 9.523], [3.308, 9.922, 7.266], [10.42, 3.148, 12.218], [5.055, 7.336, 6.104], [1.174, 10.158, 9.966], [9.05, 7.48, 9.226], [6.28, 5.626, 9.75], [9.525, 0.802, 17.782], [9.378, 8.839, 9.961], [5.406, 5.974, 11.168], [1.452, 8.335, 6.362], [1.031, 9.946, 8.362], [3.06, 6.272, 9.825], [3.822, 2.58, 10.933], [5.306, 8.948, 5.88], [4.278, 7.057, 10.639], [6.716, 6.541, 12.005], [5.923, 6.235, 5.238], [10.247, 4.506, 8.548], [1.723, 9.815, 6.941], [6.281, 4.722, 5.809], [6.855, 5.044, 7.299], [4.933, 3.802, 5.881], [8.547, 2.899, 7.217], [9.44, 5.187, 6.144], [0.447, 2.175, 7.811], [0.943, 2.064, 6.241], [4.836, 10.209, 6.838], [3.693, 0.948, 11.126], [9.036, 2.843, 11.437], [7.309, 2.336, 19.119], [2.354, 6.838, 19.759], [0.656, 6.446, 23.888], [0.651, 8.887, 23.95], [9.406, 2.499, 23.527], [2.402, 6.495, 21.93], [4.152, 6.444, 23.887], [2.403, 1.247, 21.946], [2.402, 7.741, 23.519], [4.065, 4.073, 18.623], [4.367, 2.461, 19.774], [9.402, 9.22, 22.137], [9.026, 1.586, 15.228], [5.905, 2.499, 23.527], [4.099, 10.458, 20.276], [5.952, 1.074, 19.797], [2.06, 2.87, 18.615], [0.663, 4.474, 18.236], [5.9, 6.499, 21.929], [5.689, 0.085, 18.105], [0.655, 5.082, 22.412], [2.403, 3.965, 22.13], [7.654, 8.888, 23.952], [0.654, 3.644, 23.946], [7.718, 0.136, 20.334], [9.403, 7.743, 23.52], [9.71, 3.218, 19.152], [5.898, 4.985, 18.393], [7.676, 5.246, 20.291], [9.337, 5.577, 18.123], [4.05, 3.128, 16.813], [9.302, 6.744, 19.861], [4.153, 10.334, 22.428], [0.462, 7.829, 19.516], [9.406, 6.495, 21.933], [6.987, 7.843, 16.468], [7.654, 10.335, 22.43], [5.905, 3.97, 22.132], [7.654, 1.202, 23.905], [2.404, 2.497, 23.528], [0.653, 10.334, 22.428], [9.407, 3.965, 22.128], [7.657, 5.082, 22.409], [0.657, 1.2, 23.904], [4.151, 8.886, 23.948], [2.484, 1.868, 16.554], [4.154, 1.2, 23.903], [7.14, 6.17, 15.523], [4.138, 5.323, 20.31], [5.292, 2.196, 14.179], [0.645, 0.514, 20.164], [5.904, 9.224, 22.14], [7.657, 3.644, 23.942], [5.904, 1.251, 21.946], [5.902, 7.742, 23.519], [4.21, 7.84, 20.092], [9.288, 1.341, 19.738], [2.781, 0.378, 18.019], [4.153, 5.081, 22.411], [2.402, 9.22, 22.137], [0.858, 5.803, 16.403], [9.404, 1.246, 21.947], [0.691, 5.335, 20.178], [7.652, 6.447, 23.883], [7.632, 7.722, 19.667], [2.522, 1.302, 19.813], [7.797, 3.67, 16.533], [0.842, 0.586, 15.961], [4.153, 3.642, 23.944], [7.827, 4.129, 18.431], [4.229, 9.172, 18.564], [5.927, 6.615, 19.773], [9.014, 6.067, 13.095], [2.525, 5.397, 18.337], [6.692, 1.279, 15.995], [2.598, 8.136, 18.103], [5.221, 4.663, 14.667], [2.596, 2.533, 14.45], [0.234, 7.521, 12.042], [3.901, 8.668, 14.447], [2.17, 4.194, 12.303], [0.002, 0.904, 13.344], [8.843, 8.368, 16.726], [3.448, 6.402, 15.142], [1.147, 5.922, 13.84], [8.528, 1.372, 11.942], [0.446, 2.963, 16.635], [0.495, 8.96, 17.276], [9.217, 5.095, 15.193], [9.275, 9.483, 12.351]]}, "structure_after_r2SCAN": {"cell_angstrom": [10.5, 10.5, 29.0], "elements": "O Si O Si O O Si Si O Si O Si O O O O Si O O O O Si Si O O O Si O O O O O Si O O O O Si O O O O Si O O Si Si Si O O O Si O O Si O O O O O O Si Si O O O O O Si Si Si Si O Hf O O Hf O O O Hf Hf O O O Hf O Hf O Hf O O Hf O O O O Hf O O O O O Hf Hf O O Hf Hf O O Hf Hf O Hf O O Hf O O O O O O O O Hf O Hf O Hf O O O O O O Hf O O O Hf Hf Hf O O Sr O Sr O La La Sr Sr O O O O O La La O", "tags": "001110000111110001010111100110010101011101101011111100110110000000000011112222222112121111212222121111112121222222222121111222211122121211112111111111111111111111", "positions_angstrom": [[10.264, 2.8, 5.326], [2.263, 7.018, 6.87], [4.759, 5.003, 12.142], [10.349, 1.694, 16.042], [5.037, 0.196, 10.568], [3.798, 2.827, 8.115], [10.419, 5.594, 7.366], [8.931, 3.667, 5.834], [3.517, 6.931, 5.867], [2.018, 6.629, 14.882], [5.918, 2.319, 9.351], [4.513, 3.256, 9.471], [8.03, 4.163, 11.753], [3.906, 4.806, 9.547], [2.628, 7.058, 8.451], [5.298, 7.05, 7.691], [6.586, 6.3, 8.283], [3.946, 0.588, 15.087], [7.691, 7.498, 8.348], [8.995, 6.391, 10.439], [1.378, 5.684, 6.687], [8.942, 10.386, 10.946], [4.076, 1.64, 13.816], [9.02, 2.717, 9.806], [10.404, 0.565, 10.454], [4.754, 1.205, 6.174], [3.985, 2.627, 6.511], [7.596, 0.137, 9.99], [2.438, 0.834, 10.05], [5.816, 10.239, 8.144], [1.142, 0.468, 5.956], [1.788, 8.283, 14.736], [9.658, 3.0, 8.396], [3.508, 0.667, 12.571], [2.437, 2.69, 5.962], [5.884, 7.882, 17.53], [10.167, 6.987, 8.142], [8.178, 5.794, 11.739], [1.881, 6.118, 10.753], [6.135, 9.132, 14.886], [7.506, 3.908, 5.048], [1.647, 9.158, 11.026], [6.173, 0.654, 9.468], [3.308, 9.922, 7.266], [10.475, 3.192, 12.136], [5.055, 7.336, 6.104], [1.214, 10.255, 9.928], [9.056, 7.51, 9.199], [6.331, 5.603, 9.738], [9.846, 0.931, 17.404], [9.407, 8.871, 9.922], [5.468, 5.998, 11.122], [1.452, 8.335, 6.362], [1.031, 9.946, 8.362], [3.138, 6.306, 9.793], [3.907, 2.626, 10.867], [5.306, 8.948, 5.88], [4.366, 7.105, 10.584], [6.76, 6.582, 11.97], [5.923, 6.235, 5.238], [10.247, 4.506, 8.548], [1.723, 9.815, 6.941], [6.281, 4.722, 5.809], [6.855, 5.044, 7.299], [4.933, 3.802, 5.881], [8.547, 2.899, 7.217], [9.44, 5.187, 6.144], [0.447, 2.175, 7.811], [0.943, 2.064, 6.241], [4.836, 10.209, 6.838], [3.718, 1.002, 10.971], [9.056, 2.878, 11.428], [7.624, 2.506, 18.809], [2.664, 7.001, 19.306], [0.964, 6.633, 23.447], [0.959, 9.075, 23.508], [9.714, 2.687, 23.085], [2.71, 6.682, 21.488], [4.46, 6.632, 23.445], [2.711, 1.435, 21.504], [2.71, 7.928, 23.077], [4.373, 4.218, 18.225], [4.668, 2.599, 19.352], [9.711, 9.407, 21.695], [9.301, 1.682, 14.865], [6.213, 2.687, 23.086], [4.41, 10.603, 19.844], [6.262, 1.206, 19.358], [2.348, 3.004, 18.194], [0.958, 4.627, 17.845], [6.208, 6.686, 21.487], [5.996, 0.238, 17.661], [0.963, 5.27, 21.97], [2.711, 4.153, 21.688], [7.962, 9.075, 23.51], [0.962, 3.832, 23.504], [8.018, 0.27, 19.904], [9.711, 7.931, 23.078], [10.011, 3.367, 18.758], [6.182, 5.136, 17.977], [7.968, 5.418, 19.863], [9.595, 5.681, 17.687], [4.36, 3.284, 16.425], [9.591, 6.876, 19.409], [4.461, 10.521, 21.986], [0.756, 7.964, 19.069], [9.714, 6.683, 21.491], [7.288, 8.008, 16.046], [7.963, 10.523, 21.988], [6.213, 4.157, 21.691], [7.963, 1.39, 23.463], [2.712, 2.685, 23.086], [0.961, 10.522, 21.987], [9.715, 4.153, 21.686], [7.965, 5.269, 21.967], [0.965, 1.388, 23.463], [4.46, 9.073, 23.506], [2.768, 2.027, 16.209], [4.463, 1.387, 23.462], [7.391, 6.282, 15.258], [4.451, 5.498, 19.887], [5.521, 2.262, 13.734], [0.954, 0.66, 19.762], [6.213, 9.411, 21.698], [7.965, 3.832, 23.501], [6.212, 1.439, 21.504], [6.211, 7.929, 23.077], [4.503, 8.01, 19.651], [9.584, 1.506, 19.332], [3.074, 0.505, 17.629], [4.461, 5.269, 21.969], [2.71, 9.408, 21.695], [1.133, 6.018, 16.144], [9.712, 1.434, 21.505], [0.983, 5.495, 19.76], [7.96, 6.634, 23.441], [7.941, 7.874, 19.204], [2.83, 1.446, 19.394], [8.003, 3.725, 16.16], [1.14, 0.761, 15.587], [4.461, 3.83, 23.502], [8.09, 4.257, 18.023], [4.524, 9.332, 18.115], [6.221, 6.785, 19.327], [9.115, 6.199, 12.973], [2.842, 5.525, 17.942], [6.968, 1.265, 15.43], [2.91, 8.273, 17.641], [5.48, 4.734, 14.467], [2.862, 2.681, 14.166], [0.325, 7.588, 11.962], [4.135, 8.788, 14.006], [2.239, 4.207, 12.133], [0.272, 0.888, 13.071], [9.152, 8.53, 16.271], [3.654, 6.555, 14.791], [1.275, 5.923, 13.627], [8.576, 1.4, 11.919], [0.668, 3.142, 16.245], [0.768, 9.112, 16.86], [9.504, 5.144, 14.939], [9.319, 9.525, 12.299]]}, "run_times": ["melt and quench of 2 cells with the learned potential PET-MAD, 64 runs (162 atoms): 2,197 to 5,242 s each on 4 vCPUs (AMD EPYC, Intel Xeon).", "r²SCAN relaxation, 128 runs (162 atoms): 117 to 1,333 s each on 16 vCPUs (AMD EPYC, Intel Xeon).", "HSE06 single point, 4 runs (162 atoms): 443 to 691 s each on 16 vCPUs (AMD EPYC)."]}